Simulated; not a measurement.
{"formula": "Hg2TcI8", "space_group": "C2/m", "property": "electric field gradients and quadrupole couplings", "method": {"name": "r²SCAN+rVV10", "program": "dft", "known_error": "These runs use the DFT code's usual PAW data, as the ground state did."}, "notes": ["The gradients are for atoms at rest. Vzz is the tensor's principal value of largest size. A coupling is the size of eQVzz/h, for the isotope's tabulated quadrupole moment Q (Stone, IAEA, INDC(NDS)-0833, 2021). A site's number counts its element's sites in the structure's order.", "Spin–orbit coupling is left out, which can move the gradients at and beside Hg and I. In our tests it moved some heavy elements' by next to nothing, and Bi's in Bi₂Se₃ by over half.", "We haven't compared a gradient at Hg with measurement, so the known error doesn't cover it.", "The gradients are those of the magnetic state, whose order, uneven filling of the orbitals or slight distortion can give a site a gradient or an asymmetry that the structure's symmetry forbids. Where it makes a site's atoms differ, the largest is given. An NQR line leaves out the hyperfine field of that order, which would split it.", "The remaining notes are on the crystal's structure and ground state.", "The ground state's band edges weren't searched for again with spin–orbit coupling, so its gap with that may be too wide. The ground state's two gaps alone don't show whether spin–orbit coupling has inverted the bands.", "Without a U, the gap in r²SCAN+rVV10 of a compound with moments on an open d shell can be several times too narrow.", "With spin–orbit coupling a gap in r²SCAN+rVV10 is usually too narrow, unless the bands are inverted, so it needn't be nearer the real one than the gap without.", "r²SCAN+rVV10 can choose the wrong magnetic order, or give one to a crystal that really has none."], "caution": "Some of these results are doubtful; see the notes after them.", "structure": {"cell": {"a": 14.87, "b": 8.061, "c": 7.083, "beta": 87.19}, "sites": [["Hg", "4i", 0.1713, 0, 0.5379], ["Tc", "2a", 0, 0, 0], ["I", "4i", 0.1689, 0, 0.1458], ["I", "4i", 0.3379, 0, 0.6741], ["I", "8j", 0.0595, 0.2422, 0.755]], "relaxed_in": "r²SCAN+rVV10", "starting_structure": "a calculated one from the Alexandria database"}, "values": {"sites": {"Hg": {"Vzz_1e21_V_per_m2": 19.4, "asymmetry": 0.85, "Vzz_axis": "along b", "isotope": "201Hg", "quadrupole_coupling_size_MHz": 182, "highest_NQR_line_MHz": 101}, "Tc": {"Vzz_1e21_V_per_m2": 2.45, "asymmetry": 0.1, "isotope": "99Tc", "quadrupole_coupling_size_MHz": 7.63, "highest_NQR_line_MHz": 1.27}, "I1": {"Vzz_1e21_V_per_m2": -57.3, "asymmetry": 0.72, "isotope": "127I", "quadrupole_coupling_size_MHz": 953, "highest_NQR_line_MHz": 264}, "I2": {"Vzz_1e21_V_per_m2": 66.3, "asymmetry": 0.05, "isotope": "127I", "quadrupole_coupling_size_MHz": 1103, "highest_NQR_line_MHz": 331}, "I3": {"Vzz_1e21_V_per_m2": -41.7, "asymmetry": 0.76, "isotope": "127I", "quadrupole_coupling_size_MHz": 694, "highest_NQR_line_MHz": 191}}}, "ground_state": {"method": "r²SCAN+rVV10", "program": "dft", "energy_above_hull_meV_per_atom": 47, "magnetic_order": "antiferromagnetic"}, "notes_on_the_results": {"notes": ["Where the asymmetry is near 1, Vzz's sign and axis say little.", "The remaining notes are on the crystal's structure and ground state.", "The crystal's relaxation moved far from the starting structure."]}, "run_times": {"this_property": ["r²SCAN+rVV10 single point with electric field gradients (22 atoms, 64 k-points, spin-polarised): 1.9 min on 16 vCPUs (Intel Xeon)."]}}